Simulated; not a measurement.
{"fragment": "CH3CHCH", "formula": "C3H5", "face": "δ-Ni₂Si(100)", "about": "Part of a network of reactions for the thermal atomic layer deposition of Ni2Si on itself. The slab was cut from the crystal at rev-vdW-DF2's lattice (a = 5.016, b = 3.715, c = 7.040 Å), and is 6.9 Å thick, with its lowest 44% of atoms held and Ni outermost. In rev-vdW-DF2 it had the lowest surface energy, by only 1 to 3%, of 57 endings of 9 low-index faces that aren't polar, each in its smallest cell, at chemical potentials midway between those of the film's equilibria with its two neighbouring solids. In rev-vdW-DF2's tests of this slab with Cl, CO and an adatom, a finer k-mesh than the energies' moved an energy of adsorption by up to 0.007 eV (0.5%), a wider cell (where the site was the same) by 0.009 eV (0.7%), and more held layers by 0.07 eV (5.0%), where the percentages are of those energies' mean size. The film is taken to be this form of the crystal, though it may grow in another, or be amorphous.", "method": "Plane-wave PAW DFT. rev-vdW-DF2 made the structures and vibrations, from starts that learned potentials proposed, and r²SCAN+rVV10, optB88-vdW and RPBE are single points on those structures. optB88-vdW is close kin to rev-vdW-DF2, so their agreement shows little, and RPBE has no dispersion, so it binds large fragments too weakly. A star marks what is adsorbed. Each fragment is alone in its cell on a clean face, where a film that grows is crowded and rough. Energies are electronic, with no zero-point energy unless they say so. The slab is Ni48Si24, with its lowest 32 atoms held, in a cell of 1.05 nm² by 25 Å, with a dipole correction. Its k-mesh is 2×2 shifted for structures and 3×3 for energies, which are extrapolated from a Gaussian smearing of 0.2 eV. Each energy had a search for lower electronic states. rev-vdW-DF2's also tested for a magnet, and the other methods have spin only where it found one. Free molecules and solids were relaxed in rev-vdW-DF2 too, in cells and meshes of their own, and each method has one cutoff for them and the slab. Atoms count as bonded within 1.22 times the sum of their covalent radii plus 0.1 Å, and hollows of different stacking aren't told apart. Wavenumbers are with the slab held still, so by the reduced mass the stretch of a bond to one of its atoms is too low, by up to about half where that atom is much the lighter.", "search": "The learned potential PET-MAD relaxed 112 starts, which were made by docking it at random sites. It then tried 64 changes to the lowest. Another learned potential relaxed 144 more starts. DFT relaxed 5 of the proposed structures.", "known_errors": ["Against 9 binding energies of H, O and small molecules on Ru, Rh and Ir, derived from measurements, the mean absolute error was 0.33 eV (29% of the mean size) in rev-vdW-DF2, 0.49 (43%) in r²SCAN+rVV10, 0.33 (29%) in optB88-vdW and 0.29 (25%) in RPBE. In rev-vdW-DF2, all of them were too strong. RPBE's error is mostly that of NH₃ and two alkanes, which it binds too weakly or not at all. In rev-vdW-DF2, 7 differences between them of over 0.2 eV (0.61 on average) were 25% off, and 100% had the right sign. So rev-vdW-DF2 missed our pass mark (0.2 eV and 25%, with differences under 50% off and 85% right in sign). Trends between faces are barely tested. No measured case had a halogen, a precursor or a large ligand, or was on Mo or a compound.", "A random 75 early fragments were searched again, about three times as hard and from another seed. In rev-vdW-DF2 that found a state over 0.1 eV lower (3% of a mean formation energy) in 6 of them, by at most 0.8 eV. The larger ones among them had had about 50 to 65 starts on PET-MAD, where later ones have 112."], "formation_energy_eV": {"reaction": "3 CH4(g) → CH3CHCH* + 3.5 H2(g)", "rev-vdW-DF2": 2.19, "r²SCAN+rVV10": 2.37, "optB88-vdW": 2.18, "RPBE": 3.11, "range": "0.93 eV, 38% of their mean size (0.19 eV without RPBE)", "signs": "agree"}, "in_rev-vdW-DF2": {"bonded": "C to 1 Ni and 1 Si; C to 1 Ni", "bonds_to_the_slab_Å": {"C1–Si(s)": [1.89], "C1–Ni(s)": [2.04], "C3–Ni(s)": [2.13]}, "own_bonds_Å": {"C1–H2": 1.1, "C1–C3": 1.4, "C3–H4": 1.1, "C3–C5": 1.5, "C5–H6": 1.1, "C5–H7": 1.1, "C5–H8": 1.1}, "bader_charge_e": -0.73, "bader_charges_e": {"C1": -0.78, "H2": 0.04, "C3": -0.09, "H4": 0.03, "C5": 0.03, "H6": 0.02, "H7": 0.01, "H8": 0.01}, "work_function_eV": {"clean": 4.95, "with_it": 4.54}, "d_band_centre_of_the_bonded_atoms_when_clean_eV": -1.33, "largest_move_of_a_slab_atom_Å": 0.11, "wavenumbers_cm-1": "62 98 163 215 269 323 397 633 756 863 921 999 1043 1179 1226 1354 1406 1427 1459 2924 2982 2987 3001 3020", "poses_and_their_eV_above_it_on_the_structures_mesh": [["C to 1 Ni and 1 Si; C to 1 Ni", 0.0], ["C to 2 Ni; C to 1 Ni", 0.14], ["C to 1 Ni and 1 Si; C to 1 Ni", 0.15], ["C to 2 Ni; C to 1 Ni", 0.19], ["C to 1 Ni and 1 Si; C to 1 Ni", 0.22]], "structure_Å": "C1 0.00 0.00 1.17; H2 0.63 -0.80 1.58; C3 -0.09 1.19 1.89; H4 -0.91 1.88 1.68; C5 0.62 1.42 3.20; H6 0.97 2.46 3.29; H7 -0.06 1.23 4.04; H8 1.49 0.75 3.31; Si(s) -0.64 -0.29 -0.58; Ni(s) 1.00 1.40 0.08"}, "run_times": ["a search for a fragment's poses with the learned potential PET-MAD (80 atoms): 355 s on 16 vCPUs (AMD EPYC).", "relaxations with a learned potential, and not DFT (80 atoms): 44 s on one shared H100.", "rev-vdW-DF2 relaxation of a slab, 6 runs (72 to 80 atoms): 23 to 113 s each on 16 vCPUs (AMD EPYC).", "rev-vdW-DF2 single point on a slab, with a search for lower electronic states, 3 runs (72 to 80 atoms): 17 to 261 s each on 16 vCPUs (AMD EPYC).", "r²SCAN+rVV10 single point on a slab, with a search for lower electronic states, 2 runs (72 to 80 atoms): 100 to 173 s each on 16 vCPUs (AMD EPYC).", "optB88-vdW single point on a slab, with a search for lower electronic states, 2 runs (72 to 80 atoms): 37 to 84 s each on 16 vCPUs (AMD EPYC).", "RPBE single point on a slab, with a search for lower electronic states, 2 runs (72 to 80 atoms): 30 to 37 s each on 16 vCPUs (AMD EPYC).", "rev-vdW-DF2 force constants of an adsorbate by finite differences in the DFT code, 2 runs (80 atoms): 350 to 382 s each on 16 vCPUs (AMD EPYC)."]}